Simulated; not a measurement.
{"formula": "K2MnS2", "space_group": "Ibam", "property": "relaxed structure and formation energy", "method": {"name": "r²SCAN+rVV10", "program": "dft", "known_error": "On compounds with a large volume per atom in our tests, it missed measured formation enthalpies by 0.06 eV per atom and volumes by 1.7% on average. Its competing phases and elements may have used any of our builds. Put on one zero, their energies agreed within 0.13 meV per atom in nine of ten, but about one magnetic run in fifty ended in another state."}, "notes": ["A learned potential took the relaxation's first steps, and DFT finished it. No distortion of lower symmetry was looked for, except any that an order of spins or orbitals brings, so the crystal may be unstable against one.", "The hull is built from a list of measured and predicted phases of these elements, in the same method. Most of those were relaxed by a learned potential and then loosely by DFT, which in a few left the potential's cell as it was.", "In our tests the cohesive energies of 22 transition metals missed by 0.4 eV per atom on average, and a compound carries its elements' errors in proportion.", "The formation energy is relative to bcc K, antiferromagnetic δ-Mn (lower in r²SCAN+rVV10 than its usual form) and orthorhombic S₈.", "Our list of phases has no other structure of this formula, so none was compared.", "Without a U, the gap in r²SCAN+rVV10 of a compound with moments on an open d shell can be several times too narrow.", "r²SCAN+rVV10 can choose the wrong magnetic order, or give one to a crystal that really has none."], "values": {"formation_energy_eV_per_atom": -1.351, "energy_above_hull_meV_per_atom": 0, "cohesive_energy_eV_per_atom": 3.64, "band_gap_eV": 2.84, "gap_is_direct": false, "least_direct_gap_eV": 2.93, "density_g_per_cm3": 2.51, "volume_Å3_per_atom": 26.11, "magnetic_order": "antiferromagnetic", "kind_of_order_is_decided_in_this_method": true, "net_moment_μB_per_formula_unit": 0.0, "dimensions_of_bonding": 3, "is_polar": false, "nearest_neighbours_Å": {"Mn–S": 2.4, "K–S": 3.14}, "neighbours": {"K": "5 S at 3.14 to 3.31 Å [distorted KS₅ square pyramid; 1 more S at 3.74 Å]", "Mn": "4 S at 2.40 Å and 2 Mn at 3.03 Å [MnS₄ tetrahedron, angles 102 to 114°]", "S": "2 Mn at 2.40 Å (78° apart) and 5 K at 3.14 to 3.31 Å"}, "shortest_distances_of_other_pairs_Å": {"K–Mn": 3.36, "K–K": 3.71}, "lowest_mixture_of_other_formulas": [{"formula": "K6MnS4", "space_group": "P6_3mc", "share_of_atoms": 0.55, "formation_energy_eV_per_atom": -1.324, "structure_is_from": "the Materials Project"}, {"formula": "K2Mn3S4", "space_group": "P2/c", "share_of_atoms": 0.45, "formation_energy_eV_per_atom": -1.298, "structure_is_from": "the Materials Project"}], "energy_above_that_mixture_meV_per_atom": -39}, "measured": ["Measured at an unlisted temperature: a = 6.932 Å, b = 12.636 Å and c = 6.179 Å (Bronger et al., Zeitschrift für anorganische und allgemeine Chemie 574, 99, 1989; COD 1539891). The relaxed volume is 3.5% smaller. In the measured cell, the relaxed fractional coordinates put every atom within 0.02 Å of its measured place.", "The measured magnetic order is antiferromagnetic, in an incommensurate cycloid, at 4 K, by neutron diffraction, on a single crystal (Bhutani et al., arXiv:1905.03318, 2019).", "The measured Néel temperature is 16 ± 2 K, heat capacity shows two transitions, at 16 and 18 K, by neutron diffraction, on a powder (Bhutani et al., arXiv:1905.03318, 2019).", "The measured direction of the moments is in the plane perpendicular to the 6.2 Å axis, turning in a cycloid, at 4 K, by neutron diffraction, on a single crystal (Bhutani et al., arXiv:1905.03318, 2019).", "A real order can be non-collinear, or repeat over a longer distance than any of the few arrangements that are calculated.", "Measured: volume 27.06 Å³/atom (diffraction)."], "structure": {"cell": {"a": 6.86, "b": 12.575, "c": 6.055}, "sites": [["K", "8j", 0.1564, 0.3527, 0], ["Mn", "4a", 0, 0, 0.25], ["S", "8j", 0.195, 0.1035, 0]], "relaxed_in": "r²SCAN+rVV10", "before_relaxation": {"source": "a measured one from the Crystallography Open Database", "space_group": "Ibam", "cell": {"a": 6.932, "b": 12.636, "c": 6.179}, "sites": [["K", "8j", 0.155, 0.3522, 0], ["Mn", "4a", 0, 0, 0.25], ["S", "8j", 0.1953, 0.1035, 0]]}}, "notes_on_the_results": {"notes": ["Through its 4 S, Mn shares edges with 2 Mn. That count leaves out K.", "The relaxed crystal is itself among the listed phases, one from the Materials Project, and the Materials Project or the COD lists a sample in its space group.", "The band gap is indirect, from a point near k = (0, 0, 0.39) to Γ. The least direct gap lies at Γ. Here k is in the reciprocal axes of the conventional cell."]}, "run_times": {"relaxation_and_ground_state": ["r²SCAN+rVV10 single point, 7 runs (spin-polarised): from 10 s (10 atoms, 32 k-points) to 17 s (20 atoms, 16 k-points, light settings) on 4 vCPUs (AMD EPYC), summing to 90 s.", "r²SCAN+rVV10 single point, 6 runs (spin-polarised): from 6 s (20 atoms, 24 k-points, light settings) to 13 s (10 atoms, 147 k-points) on 16 vCPUs (AMD EPYC), summing to 51 s.", "r²SCAN+rVV10 relaxation, 2 runs (10 atoms, 32 k-points, spin-polarised): 7 s (4 steps) and 13 s (6 steps) on 16 vCPUs (AMD EPYC).", "r²SCAN+rVV10 single point with band energies, 2 runs (10 atoms, 147 k-points, spin-polarised): 14 s (bands at 11 k-points) and 23 s (bands at 63 k-points) on 16 vCPUs (AMD EPYC).", "Together these used 35 vCPU-minutes."]}}